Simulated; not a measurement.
{"formula": "SiSeS", "space_group": "Ima2", "property": "second-order optical susceptibility", "method": {"name": "r²SCAN perturbation theory to third order, for the electrons at low frequency with the ions held, on the structure from r²SCAN+rVV10", "program": "The DFT code, with our own scripts for the figures over directions", "known_error": "In our tests on 17 crystals with gaps over 1.5 eV in r²SCAN, a main entry was typically 15% from the one measured with infrared light and at worst 3 times it, in NaNO₂, and small entries were far rougher."}, "notes": ["The response has local fields but no excitons, and keeps r²SCAN's own gap, which is about 2.6 eV on its k-mesh, though a mesh can miss the band edges.", "d is half of χ⁽²⁾, in Voigt's notation with x, y and z along a, b and c. Symmetry, and Kleinman's at low frequency, gives the entries that aren't listed, and all change sign in the inverted crystal.", "A powder's d is Kurtz and Perry's root mean square over orientations, which ignores phase matching. The largest d is a size, without its sign.", "Miller's ratio is the powder's d over the cube of the mean linear susceptibility.", "The remaining notes are on the crystal's structure and ground state.", "The gap in r²SCAN+rVV10 is typically 20 to 30% too narrow, by our tests."], "structure": {"cell": {"a": 5.672, "b": 5.731, "c": 9.7}, "sites": [["Si", "4a", 0, 0, 0], ["Se", "4b", 0.25, 0.2289, 0.1238], ["S", "4b", 0.25, 0.6974, 0.383]], "relaxed_in": "r²SCAN+rVV10", "starting_structure": "a calculated one from the Open Quantum Materials Database"}, "values": {"powder_d_pm_per_V": 1.57, "largest_d_with_pump_and_harmonic_polarised_alike_pm_per_V": 3.04, "light_polarised_for_that_d": "along c", "d_pm_per_V": {"d33": -3.04, "d32": -0.65, "d31": -0.54}, "refractive_indices_for_light_polarised": {"along a": 2.316, "along b": 1.928, "along c": 1.972}, "miller_ratio_pm_per_V": 0.043}, "ground_state": {"method": "r²SCAN+rVV10", "program": "dft", "energy_above_hull_meV_per_atom": 15, "magnetic_order": "none"}, "run_times": {"this_property": ["r²SCAN DFPT Raman tensors and χ⁽²⁾ with their ground state (6 atoms, 4×4×4 k-mesh, further k-points of its own for the field's response): 53 s on 16 vCPUs (AMD EPYC)."]}}